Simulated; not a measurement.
{"formula": "Cr3FeCo4", "space_group": "I4/mmm", "property": "magnetic moments under pressure", "method": {"name": "r²SCAN, from cells of slightly less and more volume with the shape and atoms relaxed, at 0 K", "program": "dft", "known_error": "In our tests of r²SCAN on three strongly magnetic metals, the net moment's fall with pressure was within 12% of the measured one in two of them, but three times too small in YFe₂, and in 29 crystals whose d ln m/d ln V was 1 or more, another meta-GGA found no magnetic order in half, and typically differed by a factor of two in the rest."}, "notes": ["r²SCAN can give V, Cr or Mn moments that are too large, or that the real metal lacks, and may then make it far too soft. In one test, on ten metals in which a third or more of the atoms were of those elements and had at least 1 μB, three bulk moduli were 24 to 43% below the measured ones, and the rest within 18%.", "The remaining notes are on the crystal's structure and ground state.", "r²SCAN puts the magnetic metals Cr, Fe and Co too low in energy beside many of their compounds, so one that has been made can seem unstable, most of all where that element is among its competing phases.", "r²SCAN can give a metal moments that are too large, or that the real one lacks, and can choose the wrong order.", "r²SCAN's large moments on Cr made several metals' volumes over 5% too large in our tests."], "caution": "Some of these results are doubtful; see the notes after them.", "values": {"log_moment_slope_with_log_volume": 1.24, "hydrostatic_bulk_modulus_GPa": 140}, "structure": {"cell": {"a": 3.512, "c": 15.213}, "sites": [["Cr", "2a", 0, 0, 0], ["Cr", "4e", 0, 0, 0.2538], ["Fe", "2b", 0, 0, 0.5], ["Co", "8g", 0, 0.5, 0.1214]], "relaxed_in": "r²SCAN", "starting_structure": "a calculated one from the Alexandria database"}, "ground_state": {"method": "r²SCAN", "program": "dft", "energy_above_hull_meV_per_atom": 191, "magnetic_order": "antiferromagnetic"}, "notes_on_the_results": {"notes": ["With 2% less and more volume (steps of 0.02 in ln V), and the shape and atoms relaxed, in the same magnetic order, the pressure changes by +2.92 and −2.68 GPa, which is a bulk modulus of 140 GPa. Each 1% of volume changes a by 0.25% and c by 0.50%.", "The integral of the spin density's size, which is 2.28 μB per atom, changes by −2.55% when squeezed and by +2.39% when stretched, so d ln m/d ln V is 1.24.", "Its elastic constants didn't settle whether the structure is mechanically stable, and these results are for it with its symmetry kept."]}, "run_times": {"this_property": ["r²SCAN relaxation in a fixed cell, 7 runs (16 atoms, 484 k-points, spin-polarised): from 21 s (2 steps) to 81 s (3 steps) on 16 vCPUs, summing to 4.7 min."]}}